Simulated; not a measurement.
{"formula": "Li2HPO3·H2O", "space_group": "P2_1/c", "property": "point defect", "of": {"defect": "Mg on Li's site", "site": ["Li", "4e", 0.1887, 0.6796, 0.6114]}, "method": {"name": "r²SCAN+rVV10 supercell at one k-point, searched from several starting structures in PBEsol, corrected for its size, and set against HSE06's band edges", "program": "VASP 6.6.1, with our DFT code for the band edges and the permittivity, and pydefect 0.10.1 for the correction"}, "notes": ["Charges from +1 to −1 were calculated, in a supercell of 160 atoms whose images lie 10.0 Å apart. There, at one mean-value k-point, away from Γ, VASP relaxed 14 defect structures with PBEsol, and then, with r²SCAN+rVV10, the best at each charge that the defect held. A relaxation stops, often at its first step in the second functional, once it is predicted to gain under 4 meV more in the first or 8 meV in the second, and that gain is counted. One that runs out of steps may have up to 50 meV left. The size correction (after Kumagai and Oba) uses a static permittivity of 4.0 to 5.9 by axis. Of three sites it is on the one that is lowest at a charge of +1, by 0.21 and 0.38 eV in PBEsol. Its other charges were started only there, and on another site its levels may differ. Of the four sites that Li has, only three were calculated.", "This Mg has its usual valence at a charge of +1, so at −1 the last electrons may be trapped on the host's atoms beside it, or lie in its own 3s shell. Only the nearest neighbours are listed, so longer bonds may be left out. HSE06 often makes so wide a gap too narrow, by a few tenths of an eV or, in the widest, by over 2 eV, so levels may lie further from one edge or both than is given, and one just inside the true gap may be missed. The edges' error also passes into the formation energies of charged states, and of those with a shallow or localised carrier.", "The remaining notes are on the crystal's structure and ground state.", "The gap in r²SCAN+rVV10 is typically 20 to 30% too narrow, by our tests."], "caution": "Some of these results are doubtful; see the notes after them.", "values": {"host_band_gap_eV": 7.91, "stable_charges": [1, -1], "transition_levels": [{"charges": "+1/-1", "above_valence_band_eV": 5.05, "below_conduction_band_eV": 2.86}], "formation_energy_with_fermi_level_at_valence_band_top_eV": {"+1": -2.82, "-1": 7.28}, "formation_energy_with_fermi_level_in_mid_gap_eV": 1.14, "growth_for_these_energies": {"chemical_potentials_from_elements_at_0_K_eV": {"Mg": -3.88, "Li": -2.54}, "in_equilibrium_with": ["the phases into which the crystal would decompose, in its place", "solid Li₃PO₄ from the Materials Project", "solid LiH₂PO₄ from the Materials Project", "solid MgH₂P₂O₇ (structure by analogy)", "solid Mg₂P₂O₇·2H₂O from the Materials Project"]}}, "structure": {"cell": {"a": 4.985, "b": 8.975, "c": 16.646, "beta": 93.41}, "sites": [["Li", "4e", 0.1771, 0.1478, 0.0468], ["Li", "4e", 0.1887, 0.6796, 0.6114], ["Li", "4e", 0.3047, 0.6686, 0.9461], ["Li", "4e", 0.3069, 0.1569, 0.4399], ["H", "4e", 0.0755, 0.7358, 0.2511], ["H", "4e", 0.2271, 0.0111, 0.8078], ["H", "4e", 0.2271, 0.0632, 0.288], ["H", "4e", 0.3062, 0.0225, 0.6818], ["H", "4e", 0.2884, 0.0802, 0.1984], ["H", "4e", 0.3886, 0.7341, 0.2426], ["P", "4e", 0.2002, 0.0113, 0.602], ["P", "4e", 0.3023, 0.0019, 0.8905], ["O", "4e", 0.1054, 0.5066, 0.8952], ["O", "4e", 0.18, 0.6394, 0.4222], ["O", "4e", 0.185, 0.1425, 0.9276], ["O", "4e", 0.2238, 0.7112, 0.7281], ["O", "4e", 0.2623, 0.1378, 0.2473], ["O", "4e", 0.3021, 0.1481, 0.5581], ["O", "4e", 0.3106, 0.6331, 0.0671], ["O", "4e", 0.3907, 0.0002, 0.1028]], "relaxed_in": "r²SCAN+rVV10", "starting_structure": "a calculated one from the Materials Project"}, "ground_state": {"method": "r²SCAN+rVV10", "program": "our DFT code", "energy_above_hull_meV_per_atom": 18, "magnetic_order": "none"}, "notes_on_the_results": {"notes": ["Aligned by the mean electrostatic potential, HSE06's valence-band top lies 0.72 eV below r²SCAN+rVV10's, and its conduction-band bottom 0.39 eV above r²SCAN+rVV10's, whose gap is 6.81 eV with the supercell's settings. Unless it is said below, a deep level stays put while those edges move, so its depth changes by that edge's shift.", "The level (+1/−1) takes more than one electron at once (negative U), and there the charge 0 lies 1.56 eV higher.", "At a charge of +1, it has 5 O at 1.95 to 2.19 Å, where Li had 4 O at 1.91 to 1.96 Å, and lies 0.4 Å off the site. At a charge of −1, it has 1 H at 1.87 Å and 4 O at 1.96 to 2.10 Å, where Li had 4 O at 1.91 to 1.96 Å, and lies 0.5 Å off the site, and 4 H atoms have moved 1.3 to 1.5 Å off their sites.", "By these energies the crystal can't form from H₂ and O₂ at 1000 K and 1 bar (−0.71 eV for H and −1.10 eV for O), so, of the growths that its competing phases allow, the one that needs the least of those gases is taken, whether or not it is the best. These energies put the crystal 17 meV per atom above its competing phases of other formulas, which is within the functional's error, so it is taken as level with them, which narrows the chemical potentials' range or fixes them.", "With the Fermi level at the valence-band top, the formation energy is 3.79 eV at a charge of 0. By these runs that charge is never stable.", "With the Fermi level less than 2.82 eV above the valence-band top, or less than 0.63 eV below the conduction-band bottom, its energy is below zero, so it would form until it had pushed the Fermi level back."], "on_the_method": {"known_error": "Twenty donors' levels were 0.15 eV from measured ones on average, but the seven deeper than 0.1 eV were 0.4 off and the worst 1.4; formation energies were 0.5 eV off for Schottky and Frenkel pairs, nearly all in halides, and a like calculation of neutral oxygen vacancies was 0.8 eV off."}}, "run_times": {"this_property": ["Our DFT code, r²SCAN single point, 2 runs (80 atoms): 9 s (16 k-points) and 26 s (60 k-points) on 16 vCPUs (AMD EPYC).", "Our DFT code, r²SCAN single point with band energies, 3 runs (80 atoms): from 11 s (16 k-points, bands at 5 k-points) to 33 s (16 k-points, bands at 44 k-points) on 16 vCPUs (AMD EPYC), summing to 57 s.", "Our DFT code, HSE06 single point with band energies (80 atoms, 8 k-points, bands at 2 k-points): 3.5 min on 32 vCPUs (AMD EPYC).", "Our DFT code, r²SCAN DFPT Γ-point phonons, permittivity and Born charges with their ground state (80 atoms, 16 k-points, further k-points of its own for the field's response): 4.7 min on 16 vCPUs (AMD EPYC).", "pydefect, finite-size charge corrections, 18 runs: 2 to 5 s each on 4 vCPUs, summing to 59 s.", "Its runs, timed or not, include those on the perfect crystal, and any on an element, but not those behind its hull of competing phases."]}}